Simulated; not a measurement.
{"formula": "V2O3", "space_group": "P1", "property": "relaxed structure and formation energy", "method": {"name": "r²SCAN+U (U = 1 eV on V)", "program": "dft", "known_error": "On oxides and halides with a U in our tests, it missed measured formation enthalpies by 0.03 eV per atom and volumes by 1% on average. Its competing phases and elements may have used any of our builds. Put on one zero, their energies agreed within 0.13 meV per atom in nine of ten, but about one magnetic run in fifty ended in another state."}, "notes": ["A learned potential took the relaxation's first steps, and DFT finished it. No distortion of lower symmetry was looked for, except any that an order of spins or orbitals brings, so the crystal may be unstable against one.", "The hull is built from a list of measured and predicted phases of these elements, in the same method. Most of those were relaxed by a learned potential and then loosely by DFT, which in a few left the potential's cell as it was.", "The energies of the metals with a U, and of O₂, F₂ and Cl₂, each have a shift that is fitted to measured formation enthalpies.", "A label such as V1 counts that element's sites, in the structure's order.", "The formation energy is relative to V's fitted energy and O₂'s fitted energy.", "Its gap is called direct or indirect in the zone of the magnetic cell, which is twice as large as the crystal's primitive cell and folds its bands.", "In our tests on oxides, the gap in r²SCAN with a U missed measured ones by 0.5 eV on average, and was about as often too wide as too narrow.", "r²SCAN+U can choose the wrong magnetic order, or give one to a crystal that really has none.", "With a U, an order of the d orbitals can distort a crystal far more than it really does."], "caution": "Some of these results are doubtful; see the notes after them.", "values": {"formation_energy_eV_per_atom": -2.456, "energy_above_hull_meV_per_atom": 60, "band_gap_eV": 1.04, "gap_is_direct": false, "least_direct_gap_eV": 1.1, "density_g_per_cm3": 4.8, "volume_Å3_per_atom": 10.37, "magnetic_order": "antiferromagnetic", "kind_of_order_is_decided_in_this_method": false, "net_moment_μB_per_formula_unit": 0.0, "dimensions_of_bonding": 3, "is_polar": true, "nearest_neighbours_Å": {"V–O": 1.9}, "neighbours": {"V1, V2 and V4": "6 O at 1.90 to 2.23 Å [VO₆ octahedron, uneven bonds, angles 76 to 112°]", "V3": "6 O at 1.98 to 2.06 Å [VO₆ octahedron, angles 81 to 111°]", "O1 and O6": "4 V at 1.93 to 2.06 Å", "O2 and O5": "3 V at 1.90 to 1.99 Å", "O3": "5 V at 1.98 to 2.23 Å", "O4": "5 V at 2.01 to 2.22 Å"}, "shortest_distances_of_other_pairs_Å": {"V–V": 2.82}, "lowest_mixture_of_other_formulas": [{"formula": "V3O5", "space_group": "P-1", "share_of_atoms": 0.533, "formation_energy_eV_per_atom": -2.519, "structure_is_from": "the Materials Project"}, {"formula": "V3O4", "space_group": "I4_1md", "share_of_atoms": 0.467, "formation_energy_eV_per_atom": -2.413, "structure_is_by_analogy": true}], "energy_above_that_mixture_meV_per_atom": 13}, "measured": ["Measured on V2O3 (C2/c): band gap 0.6 eV (at an unstated temperature).", "Measured on V2O3 (monoclinic, antiferromagnetic insulator, C2/c): band gap 0.75 eV (single crystal, optical conductivity).", "Measured on V2O3 (karelianite, corundum type, R-3c): density 5.021 g/cm³ (from X-ray cell).", "Measured on V2O3 (corundum, R-3c): density 4.87 g/cm³ (given as specific gravity).", "Measured on V2O3 (hexagonal, R-3c): formation enthalpy -1218.8 kJ/mol (298 K).", "Measured on V2O3 (hexagonal, R-3c): formation enthalpy -2.5264 eV/atom (298 K).", "Measured on V2O3 (corundum, R-3c): formation enthalpy -1229 kJ/mol.", "Measured on V2O3 (monoclinic, C2/c): optical gap 0.66 eV (low-temperature insulating phase).", "Measured on V2O3 (R-3c): volume 9.86 Å³/atom (diffraction).", "Measured on V2O3 (R-3c): volume 9.91 Å³/atom (diffraction)."], "structure": {"cell": {"a": 2.984, "b": 5.089, "c": 7.014, "alpha": 94.64, "beta": 102.21, "gamma": 90.37}, "sites": [["V", "1a", 0, 0, 0], ["V", "1a", 0.153, 0.4278, 0.324], ["V", "1a", 0.4472, 0.4882, 0.914], ["V", "1a", 0.7965, 0.9592, 0.5875], ["O", "1a", 0.0299, 0.6508, 0.0884], ["O", "1a", 0.2155, 0.1115, 0.4521], ["O", "1a", 0.4048, 0.8348, 0.8028], ["O", "1a", 0.5562, 0.2244, 0.1262], ["O", "1a", 0.7125, 0.6168, 0.4533], ["O", "1a", 0.8945, 0.2654, 0.8008]], "relaxed_in": "r²SCAN+U (U = 1 eV on V)", "before_relaxation": {"source": "a calculated one from the Open Quantum Materials Database", "space_group": "Cm", "cell": {"a": 13.786, "b": 3.039, "c": 5.091, "beta": 94.98}, "sites": [["V", "2a", 0, 0, 0], ["V", "2a", 0.1663, 0, 0.4285], ["V", "2a", 0.3711, 0, 0.4689], ["V", "2a", 0.7049, 0, 0.943], ["O", "2a", 0.1181, 0, 0.7769], ["O", "2a", 0.2654, 0, 0.1546], ["O", "2a", 0.4359, 0, 0.8186], ["O", "2a", 0.6001, 0, 0.2092], ["O", "2a", 0.7631, 0, 0.5925], ["O", "2a", 0.9381, 0, 0.3241]]}}, "notes_on_the_results": {"notes": ["The crystal's structure is within 0.1 Å of space group Cm.", "The crystal's relaxation began in space group Cm with 10 atoms in the primitive cell, and didn't keep that symmetry.", "Through its 6 O, each V shares a face with 0 to 1 V, edges with 2 to 8 V, and corners with 4 to 10 V (V–O–V 124 to 167°).", "The crystal lies 60 meV per atom above another structure of this formula, a measured one (COD 1532125) in space group C2/c. That structure has a formation energy of −2.517 eV per atom and 10.1 Å³ per atom, and is listed with 10 atoms in its primitive cell. On its own mesh of k-points, that structure's gap is 0.8 eV in r²SCAN+U (a full calculation may find another magnetic order, and a gap that differs by about 1 eV).", "The magnetic order is undecided, since the lowest states are too close to rank with confidence.", "In rougher runs, whose k-points may differ, another magnetic order lies level with the one that is given, and has a gap in r²SCAN+U that is about 0.4 eV narrower.", "Against the structure on which the magnetic orders were first compared, the lowest one's relaxation strains the crystal by up to 1.6% and shifts atoms by up to 0.06 Å.", "Occupations of the d shells' natural orbitals, out of 1 for each spin, with U = 1 eV on V: V2, majority 0.97, 0.96, 0.25, 0.23, 0.18 and minority 0.22, 0.20, 0.13, 0.08 × 2; V1, majority 0.97 × 2, 0.26, 0.22, 0.18 and minority 0.22, 0.19, 0.12, 0.09 × 2; V4, majority 0.96, 0.95, 0.27, 0.22, 0.18 and minority 0.22, 0.20, 0.13, 0.08, 0.07; V3, majority 0.97 × 2, 0.26, 0.24, 0.14 and minority 0.22, 0.21, 0.10, 0.09, 0.08.", "The electrons with a U may settle in several states, and this is the lowest that a search found in this cell. The orbitals with a U have less symmetry than the starting structure, and the atoms were free to follow."]}, "run_times": {"relaxation_and_ground_state": ["The learned potential PET-OMat, first guess at the structure, which DFT may not use (10 atoms): 10 s on 4 vCPUs (AMD EPYC).", "r²SCAN+U single point, 15 runs: from 14 s (10 atoms, 200 k-points, light settings) to 28 s (10 atoms, 200 k-points, spin-polarised, light settings) on 4 vCPUs (AMD EPYC), summing to 5.5 min.", "r²SCAN+U single point, 35 runs (spin-polarised): from 11 s (20 atoms, 100 k-points, light settings) to 41 s (20 atoms, 192 k-points) on 16 vCPUs (AMD EPYC), summing to 11 min.", "r²SCAN+U search for the lowest filling of the orbitals, 2 runs (spin-polarised, light settings): 28 s (20 atoms, 18 k-points) and 55 s (10 atoms, 25 k-points) on 4 vCPUs (AMD EPYC).", "r²SCAN+U relaxation, 5 runs (spin-polarised): from 18 s (10 atoms, 200 k-points, 6 steps) to 58 s (20 atoms, 100 k-points, 9 steps) on 16 vCPUs (AMD EPYC), summing to 2.6 min.", "r²SCAN+U single point with band energies, 2 runs (20 atoms, 192 k-points, spin-polarised): 31 s (bands at 30 k-points) and 54 s (bands at 154 k-points) on 16 vCPUs (AMD EPYC).", "Together these used 4.4 vCPU-hours."]}}